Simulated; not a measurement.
{"property": "energy of a planar fault in a random alloy", "host": "Cu", "host_structure": "fcc", "alloy": "Cu(1−x)Al(x) at x = 0.083", "fault": "intrinsic stacking fault on (1 1 1)", "series": ["The intrinsic stacking fault on (1 1 1) in fcc Cu(1−x)Al(x)", "The intrinsic stacking fault on (1 1 1) in fcc Cu with a guest on a twelfth of the sites of Cu"], "definition": "The energy is the excess over the same cell before it slips, for each unit of area. It's the mean over six planes, each slipped in turn, with no atoms changing places, and so with no segregation. The alloy is taken as random, in the host's structure, and needn't be stable so.", "method": "r²SCAN, with plane waves and PAW, in a leaning periodic cell of 72 atoms with no vacuum, and one fault in its 12 Å. The cell is a special quasirandom one of our own making, with as many guests in each plane, annealed so that their pairs, and the changes in those on slipping, are near a random alloy's. Its volume and atoms were relaxed. After each slip the atoms and the cell's height relaxed again. The plane waves faded out smoothly about a cutoff of 450 eV, with Gaussian smearing of 0.2 eV, and energies are taken to zero width. It was relaxed on 3×3×2 k-points, and its energy is on 6×6×4. The DFT code's search for lower electronic states ran on each final structure, on the coarser mesh, and included magnetic ones. PBEsol and RPBE repeated every slip as single points on r²SCAN's structures, at 360 and 360 eV. The structures were scaled by 0.997 for PBEsol and 1.027 for RPBE, which brings the pure host to that functional's own volume. There is no spin–orbit coupling, and no vibration or temperature. r²SCAN took 3 such cells, from different seeds, and the energy is their mean. The other methods took the first alone, and add r²SCAN's change from that to the mean. The details below are the first's.", "known_errors": "The changes from the pure host missed their check against six measured alloys, of Cu, Ag, Ni and Ge. All fell, as measured, but five fell too far, and the median error was 91% (19 mJ/m²). In Cu that can take the energy below zero, where the measured ones stay positive. The one semiconductor was GeSi, whose measured change is within its own error. Real alloys needn't be random. Denser k-meshes moved three metallic alloys' energies by about 2 mJ/m² or less, which is up to a third of a small one. Six pure metals in this short cell were within 3 mJ/m² of their own records, which is 16% for Ag. Dilute cells from different seeds can be alike, and then understate the error. ", "fault_energy_mJ_per_m2": {"r2SCAN": 5.4, "PBEsol": 2.3, "RPBE": 6.1}, "agreement": "A method is within 3 of zero, so the sign is unsure. They span 3.8, or 83% of their mean size.", "by_cell_r2SCAN_mJ_per_m2": [7.0, 4.7, 4.5], "by_slip_mJ_per_m2": {"r2SCAN": [3.6, 3.8, -36.0, 58.8, 6.8, 5.0], "PBEsol": [0.6, 0.5, -43.0, 60.8, 3.2, 1.6], "RPBE": [6.8, 5.4, -28.5, 51.0, 6.6, 4.9]}, "standard_deviation_of_single_slips_r2SCAN_mJ_per_m2": 30.2, "at_the_fault_r2SCAN": {"on_the_coarser_mesh_mJ_per_m2": 8.0, "expansion_along_the_normal_ang": 0.0, "bonds_across_a_plane": {"Al–Al": {"count": 0.3, "mean_ang": 2.682}, "Al–Cu": {"count": 5.3, "mean_ang": 2.546}, "Cu–Cu": {"count": 30.3, "mean_ang": 2.546}}}, "before_the_slip_r2SCAN": {"a_ang": 3.599, "a_over_the_host's": 1.0064, "bonds_in_the_cell": {"Al–Al": {"count": 2.0, "mean_ang": 2.716}, "Al–Cu": {"count": 68.0, "mean_ang": 2.552}, "Cu–Cu": {"count": 362.0, "mean_ang": 2.543}}, "mean_bader_charges_e": {"Cu": -0.15, "Al": 1.67}, "cell_ang": [[7.634, -4.408, 0.0], [0.0, 8.815, 0.0], [0.0, 0.0, 12.466]], "atoms_ang": ["Cu 1.261 0.734 1.058", "Cu 2.535 2.941 1.045", "Cu 3.802 0.750 1.048", "Cu 5.079 2.949 1.032", "Al 6.356 0.739 1.042", "Cu 0.004 7.343 1.045", "Cu 1.274 5.133 1.036", "Cu 2.534 -1.478 1.043", "Cu 3.795 5.131 1.007", "Cu 5.070 -1.466 1.025", "Cu 6.363 -3.679 1.026", "Cu -0.006 2.929 1.050", "Cu 2.536 1.466 3.111", "Cu 3.797 3.651 3.116", "Cu 5.079 1.466 3.131", "Cu 6.361 3.650 3.108", "Cu 0.002 5.874 3.132", "Cu 1.272 -0.739 3.112", "Cu 2.524 5.872 3.114", "Cu 3.807 -0.730 3.108", "Al 5.049 -2.973 3.054", "Cu 6.356 -0.745 3.138", "Cu -0.007 1.458 3.123", "Cu 1.268 3.672 3.113", "Cu 0.010 -0.025 5.176", "Cu 1.308 2.220 5.171", "Cu 2.571 -0.007 5.162", "Cu 3.830 2.206 5.192", "Cu 5.100 0.009 5.205", "Cu 6.366 2.197 5.197", "Cu 0.025 4.427 5.207", "Cu 1.287 6.612 5.191", "Cu 2.559 4.419 5.194", "Cu 3.837 -2.203 5.189", "Cu 5.101 4.401 5.195", "Al 6.415 -2.189 5.266", "Al 1.321 0.713 7.208", "Cu 2.572 2.958 7.261", "Cu 3.845 0.735 7.264", "Cu 5.100 2.932 7.271", "Cu 6.374 0.733 7.277", "Cu 0.002 7.322 7.261", "Cu 1.291 5.147 7.275", "Cu 2.566 -1.486 7.261", "Cu 3.832 5.141 7.274", "Cu 5.097 -1.467 7.291", "Cu 6.372 -3.695 7.300", "Cu 0.037 2.953 7.310", "Cu 2.539 1.492 9.336", "Cu 3.819 3.684 9.343", "Cu 5.084 1.477 9.338", "Cu 6.347 3.660 9.358", "Cu -0.006 5.874 9.343", "Cu 1.253 -0.741 9.332", "Cu 2.540 5.880 9.341", "Cu 3.807 -0.728 9.340", "Cu 5.064 -2.931 9.358", "Cu 6.346 -0.711 9.358", "Al -0.042 1.496 9.422", "Cu 1.283 3.696 9.365", "Cu -0.017 -0.012 11.450", "Cu 1.270 2.221 11.460", "Al 2.532 0.003 11.431", "Cu 3.815 2.223 11.417", "Cu 5.080 0.008 11.412", "Cu 6.355 2.206 11.416", "Cu -0.003 4.405 11.426", "Cu 1.262 6.597 11.418", "Cu 2.544 4.409 11.419", "Cu 3.805 -2.208 11.418", "Cu 5.082 4.413 11.422", "Cu 6.338 -2.194 11.452"]}, "run_times": ["r²SCAN relaxation of the perfect crystal, in the DFT code (1 atoms): 12 s on 8 vCPUs (AMD EPYC).", "r²SCAN relaxation and single point of the perfect alloy, in the DFT code, 3 runs (72 atoms): 537 to 610 s each on 16 vCPUs (AMD EPYC).", "r²SCAN relaxation and single point of the alloy, slipped on one plane, in the DFT code, 18 runs (72 atoms): 387 to 578 s each on 16 vCPUs (AMD EPYC).", "PBEsol search for the perfect crystal's volume, in the DFT code (1 atoms): 4 s on 8 vCPUs (AMD EPYC).", "PBEsol single points on r²SCAN's structures, in the DFT code, 7 runs (72 atoms): 169 to 198 s each on 16 vCPUs (AMD EPYC).", "RPBE search for the perfect crystal's volume, in the DFT code (1 atoms): 6 s on 8 vCPUs (AMD EPYC).", "RPBE single points on r²SCAN's structures, in the DFT code, 7 runs (72 atoms): 147 to 166 s each on 16 vCPUs (AMD EPYC)."]}